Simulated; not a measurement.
{"title": "The residual resistivity of IrAl (CsCl type) with Ir on sites of Al, 2.8 for each 100 of all its sites, which is 6% of its Al sites", "composition, at.%": {"Ir": 52.8, "Al": 47.2}, "the perfect crystal": "IrAl (CsCl type), Pm-3m (221)", "series": ["The residual resistivity of IrAl (CsCl type) with Ir on sites of Al", "The residual resistivity of IrAl (CsCl type) with defects, about 3 for each 100 of all the crystal's sites", "The residual resistivity of aluminides with the other element on sites of Al, about 3 for each 100 of all the crystal's sites"], "method": "The Kubo–Greenwood formula, summed by our own script on the levels and velocities of plane-wave PAW DFT in VASP 6.6.1, in r²SCAN, PBEsol and LDA, all on structures that PBEsol relaxed at 400 eV on 2×2×2 k-points. Each method has one self-consistent run on each cell, on 8 other inequivalent k-points, at 400 eV, with a Gaussian smearing of 0.1 eV and the PBE PAW datasets Al and Ir. The runs have no spin, and no moments were tried. A periodic cell conducts perfectly by itself, so each one's conductivity, as a mean over directions, was summed with an added scattering rate η of 0.1 to 0.5 eV (a Lorentzian's half width), and fitted to 1/(ρ + aη) + cη. The result is the cells' mean ρ, and the extrapolation is our own. The atoms are at rest, so it leaves out phonons, as well as grain boundaries, surfaces, spin–orbit coupling and localisation beyond the cell.", "structures found by": "Three supercells of different shapes each had 106 Ir and 106 Al sites. In each, 6 random Al atoms were replaced by Ir. Each cell was shaken and relaxed on the learned potential PET-MAD, and PBEsol then relaxed its atoms and its cell. The disorder is frozen in, and wasn't annealed. We didn't calculate whether the crystal would hold so much, or would hold it in this form, so a real film may instead have other defects, clusters or a second phase.", "our tests": "We compared about 680 of our results with about 3 defects for each 100 sites, in PBEsol, with the dilute limit by another method and program, which they needn't match exactly. In hosts with ample carriers, about 530 defects with no spin gave a median of 0.99 times that limit, with four fifths between 0.78 and 1.22 times, and all between 0.3 and 2.5. Another 70 weak scatterers, whose limit is under 5 µΩ·cm, gave 0.8 to 2.3 times, and 34 that were run with spin 0.2 to 1.9. In semimetals and other hosts with few carriers, 46 gave 0.1 to 3.3 times. That leaves out the cases that we call unresolved and ten whose guests lay in another place, and no larger amount was compared. The functionals share these errors, so their spread is no bound on them.", "lab check": "This method narrowly passed its lab check on crystals. r²SCAN (or PBEsol, for three with moments) was off by a factor of 1.32 on average, where our limit for passing is 1.35, against the measured residual resistivities of 21 crystals with 2 to 26% of vacancies or solutes. It gave 0.6 to 1.3 times the measured value, but 3.5 times for one nitride whose perfect crystal is unstable. It put in the right order all ten pairs that differ only in amount, and whose measured values differ by over 20%. None had interstitials or exchanged atoms, and none was of NiAl, TiN, Ru, Mo, Rh or Ir.", "doubts": ["Spin–orbit coupling, which these values lack, raised the resistivity of a lone defect of their sort by 40% in our other runs.", "Some of these results are doubtful; see the notes after them."], "results": {"r²SCAN": {"the residual resistivity, in µΩ·cm": 128, "the same from each cell alone, µΩ·cm": [151, 117, 115], "the same from η of 0.2 to 0.6 eV, µΩ·cm": 136, "the same for the perfect crystal, which should give zero, µΩ·cm": 1.2, "states at the Fermi level, per eV and atom": 0.24, "the perfect crystal's states there": 0.18}, "PBEsol": {"the residual resistivity, in µΩ·cm": 124, "the same from each cell alone, µΩ·cm": [143, 112, 116], "the same from η of 0.2 to 0.6 eV, µΩ·cm": 132, "the same for the perfect crystal, which should give zero, µΩ·cm": 2.0, "states at the Fermi level, per eV and atom": 0.26, "the perfect crystal's states there": 0.19}, "LDA": {"the residual resistivity, in µΩ·cm": 122, "the same from each cell alone, µΩ·cm": [139, 111, 117], "the same from η of 0.2 to 0.6 eV, µΩ·cm": 130, "the same for the perfect crystal, which should give zero, µΩ·cm": 2.2, "states at the Fermi level, per eV and atom": 0.27, "the perfect crystal's states there": 0.19}}, "the methods' range, as % of their mean": 5, "the resistivity over the number of defects for each 100 of all the sites, µΩ·cm": {"r²SCAN": 45, "PBEsol": 44, "LDA": 43}, "the relaxed cells, in PBEsol": {"density, g/cm³": 14.0, "the perfect crystal's density, g/cm³": 13.6, "swelling over the perfect crystal with as many sites, % by volume (unsure by 0.5 points or more)": 1.0, "the largest principal strain of any cell against the perfect crystal, at equal volumes, % (unsure by up to 2 points)": 3.8, "rms move of the atoms from their sites, Å": 0.13, "shortest and typical distance from an atom of the first element to the nearest of the second, Å": {"Al–Al": [2.77, 2.93], "Al–Ir": [2.43, 2.54], "Ir–Ir": [2.56, 2.91]}}, "the first cell": {"vectors, Å": [[-0.006, -11.851, 5.908], [3.087, -5.925, -11.818], [15.431, 2.968, 2.951]], "atoms, Å": [["Al", 4.51, -10.38, -7.42], ["Al", 4.59, -16.32, -4.4], ["Al", 4.51, -13.36, -4.41], ["Al", 4.61, -13.31, -1.45], ["Al", 4.37, -10.41, -4.4], ["Al", 4.53, -10.36, -1.44], ["Al", 4.58, -10.35, 1.46], ["Al", 4.52, -10.37, 4.44], ["Al", 4.65, -7.33, -4.56], ["Al", 4.64, -7.41, -1.47], ["Al", 4.61, -7.38, 1.47], ["Al", 4.56, -7.33, 4.51], ["Al", 4.65, -4.53, -7.32], ["Al", 4.76, -4.46, -4.49], ["Al", 4.74, -4.45, -1.45], ["Al", 4.66, -4.45, 1.51], ["Al", 7.75, -10.39, -7.19], ["Al", 4.7, -13.28, 1.47], ["Al", 4.66, -1.47, -1.45], ["Al", 4.58, -1.53, 1.49], ["Al", 7.56, -16.29, -4.44], ["Al", 7.65, -13.14, -4.44], ["Al", 7.68, -13.21, -1.57], ["Al", 7.73, -10.34, -1.69], ["Al", 7.7, -10.3, 1.54], ["Al", 7.67, -7.53, -7.22], ["Al", 7.73, -7.52, -1.64], ["Al", 7.7, -7.46, 1.51], ["Al", 7.72, -7.57, 4.45], ["Al", 10.87, -13.47, -4.45], ["Al", 7.69, -4.37, -7.42], ["Al", 7.79, -4.39, -4.39], ["Al", 7.74, -4.45, -1.49], ["Al", 7.71, -4.45, 1.51], ["Al", 7.79, -4.48, 4.39], ["Al", 7.72, -13.26, 1.47], ["Al", 7.72, -1.37, -1.44], ["Al", 7.69, -1.39, 1.54], ["Al", 10.82, -7.25, -7.46], ["Al", 10.78, -4.41, -10.27], ["Al", 10.82, -13.47, -1.57], ["Al", 11.0, -10.41, -4.46], ["Al", 10.87, -10.39, -1.48], ["Al", 10.8, -10.37, 1.42], ["Al", 10.84, -10.38, 4.42], ["Al", 10.92, -7.35, -4.48], ["Al", 10.83, -7.41, -1.48], ["Al", 10.8, -7.41, 1.44], ["Al", 10.87, -7.41, 4.41], ["Al", 13.99, -13.31, -4.44], ["Al", 10.8, -4.42, -4.53], ["Al", 10.75, -4.46, -1.5], ["Al", 10.75, -4.46, 1.47], ["Al", 10.82, -4.46, 4.41], ["Al", 10.77, -1.48, -4.5], ["Al", 10.76, -1.47, -1.47], ["Al", 10.8, -1.5, 1.46], ["Al", 13.94, -7.4, -7.4], ["Al", 10.92, 1.49, 1.48], ["Al", 13.95, -13.33, -1.48], ["Al", 13.93, -10.38, -4.45], ["Al", 13.91, -10.38, -1.48], ["Al", 13.86, -10.38, 1.47], ["Al", 13.83, -10.36, 4.41], ["Al", 13.91, -7.39, -4.44], ["Al", 13.89, -7.4, -1.47], ["Al", 13.9, -7.4, 1.48], ["Al", 13.92, -7.41, 4.41], ["Al", 13.94, -7.42, 7.37], ["Al", 13.99, -4.42, -7.38], ["Al", 13.9, -4.42, -4.43], ["Al", 13.82, -4.44, -1.48], ["Al", 13.86, -4.44, 1.48], ["Al", 13.9, -4.43, 4.4], ["Al", 16.96, -10.38, -4.45], ["Al", 13.84, -1.49, -4.44], ["Al", 13.76, -1.49, -1.49], ["Al", 13.83, -1.49, 1.49], ["Al", 13.92, -1.47, 4.42], ["Al", 13.91, 1.49, 1.49], ["Al", 17.01, -4.44, -7.39], ["Al", 17.0, -13.33, -1.45], ["Al", 16.94, -10.39, -1.45], ["Al", 16.94, -10.43, 1.57], ["Al", 1.54, -13.52, 1.53], ["Al", 16.94, -7.4, -4.43], ["Al", 16.9, -7.4, -1.45], ["Al", 1.5, -10.36, -1.46], ["Al", 1.53, -10.39, 1.48], ["Al", 1.53, -10.39, 4.42], ["Al", 16.92, -4.42, -4.42], ["Al", 16.91, -4.32, -1.4], ["Al", 1.53, -7.31, -1.53], ["Al", 1.54, -7.37, 1.47], ["Al", 4.58, -13.33, -7.39], ["Al", 16.93, -1.42, -4.32], ["Al", 1.56, -4.42, -1.65], ["Al", 1.55, -4.43, 1.47], ["Al", 1.56, -1.57, -1.54], ["Al", 4.62, -7.44, -10.28], ["Ir", 15.4, -2.96, 5.89], ["Ir", 0.04, -0.02, 0.0], ["Ir", 3.05, -14.83, -5.91], ["Ir", 3.04, -14.83, -2.91], ["Ir", 2.96, -11.89, -5.91], ["Ir", 2.95, -11.89, -2.9], ["Ir", 3.04, -11.86, 0.03], ["Ir", 3.06, -11.88, 2.94], ["Ir", 3.05, -8.88, -8.84], ["Ir", 4.67, -7.32, -7.18], ["Ir", 2.91, -8.89, -5.89], ["Ir", 2.96, -8.86, -2.93], ["Ir", 3.03, -8.86, 0.0], ["Ir", 3.0, -8.87, 2.94], ["Ir", 3.02, -5.92, -8.83], ["Ir", 2.89, -5.92, -5.9], ["Ir", 3.29, -5.9, -2.98], ["Ir", 3.1, -5.9, -0.01], ["Ir", 3.06, -5.91, 2.98], ["Ir", 3.25, -2.98, -5.88], ["Ir", 3.37, -2.99, -2.97], ["Ir", 3.1, -2.99, -0.01], ["Ir", 3.03, -0.04, -0.01], ["Ir", 6.04, -14.8, -5.9], ["Ir", 6.06, -14.78, -2.96], ["Ir", 5.94, -11.86, -5.86], ["Ir", 7.76, -10.33, -4.45], ["Ir", 5.95, -11.81, -2.98], ["Ir", 6.19, -11.78, -0.02], ["Ir", 6.13, -11.79, 2.97], ["Ir", 7.69, -10.21, 4.49], ["Ir", 6.19, -8.92, -8.81], ["Ir", 5.9, -9.11, -5.83], ["Ir", 7.68, -7.69, -4.53], ["Ir", 5.9, -8.95, -3.02], ["Ir", 6.18, -8.88, -0.03], ["Ir", 5.96, -8.88, 2.97], ["Ir", 5.94, -8.9, 5.94], ["Ir", 6.12, -5.95, -8.86], ["Ir", 6.41, -5.78, -5.9], ["Ir", 6.26, -5.94, -2.97], ["Ir", 6.22, -5.94, 0.01], ["Ir", 6.17, -5.94, 2.99], ["Ir", 6.23, -2.87, -5.92], ["Ir", 6.29, -2.91, -2.92], ["Ir", 6.21, -2.95, 0.03], ["Ir", 6.17, -2.97, 3.0], ["Ir", 6.09, 0.04, 0.03], ["Ir", 9.04, -14.79, -3.01], ["Ir", 9.49, -11.87, -5.89], ["Ir", 9.48, -11.86, -3.01], ["Ir", 9.25, -11.82, -0.05], ["Ir", 9.28, -11.81, 2.95], ["Ir", 9.57, -8.91, -5.89], ["Ir", 9.54, -8.91, -3.04], ["Ir", 9.25, -8.9, -0.04], ["Ir", 9.42, -8.9, 2.94], ["Ir", 9.47, -8.91, 5.92], ["Ir", 9.02, -5.93, -8.85], ["Ir", 10.78, -4.44, -7.58], ["Ir", 9.28, -5.9, -5.9], ["Ir", 9.31, -5.94, -3.0], ["Ir", 9.24, -5.95, -0.01], ["Ir", 9.27, -5.96, 2.94], ["Ir", 9.21, -2.92, -5.95], ["Ir", 9.28, -2.93, -2.96], ["Ir", 9.21, -2.95, 0.01], ["Ir", 9.27, -2.95, 2.95], ["Ir", 9.29, 0.04, 0.03], ["Ir", 12.57, -14.83, -2.97], ["Ir", 12.46, -11.9, -5.94], ["Ir", 12.45, -11.89, -2.96], ["Ir", 12.35, -11.86, -0.03], ["Ir", 12.27, -11.85, 2.92], ["Ir", 12.47, -8.88, -5.95], ["Ir", 12.45, -8.88, -2.95], ["Ir", 12.37, -8.89, -0.01], ["Ir", 12.39, -8.87, 2.92], ["Ir", 12.43, -8.87, 5.9], ["Ir", 12.56, -5.89, -8.86], ["Ir", 12.45, -5.89, -5.94], ["Ir", 12.35, -5.91, -2.96], ["Ir", 12.32, -5.93, 0.0], ["Ir", 12.36, -5.92, 2.93], ["Ir", 12.4, -5.92, 5.89], ["Ir", 12.41, -2.96, -5.95], ["Ir", 12.27, -2.97, -2.98], ["Ir", 12.24, -2.99, 0.0], ["Ir", 12.34, -2.97, 2.95], ["Ir", 12.29, 0.0, 0.0], ["Ir", 12.43, -0.01, 2.96], ["Ir", 15.54, -14.8, -2.95], ["Ir", 15.47, -11.85, -2.96], ["Ir", 15.42, -11.85, 0.02], ["Ir", 15.25, -11.87, 2.97], ["Ir", 15.46, -8.89, -5.93], ["Ir", 15.42, -8.89, -2.95], ["Ir", 15.4, -8.9, 0.02], ["Ir", 15.43, -8.9, 2.97], ["Ir", 15.45, -8.91, 5.89], ["Ir", 15.46, -5.92, -5.9], ["Ir", 15.38, -5.91, -2.94], ["Ir", 15.38, -5.9, 0.01], ["Ir", 15.43, -5.91, 2.95], ["Ir", 15.42, -5.92, 5.89], ["Ir", 15.46, -2.94, -5.9], ["Ir", 15.31, -2.93, -2.92], ["Ir", 1.55, -4.34, -4.29], ["Ir", 15.23, -2.93, -0.01], ["Ir", 15.44, -2.94, 2.93], ["Ir", 15.18, -0.01, -0.01], ["Ir", 15.46, -0.01, 2.94]]}, "notes_on_the_results": {"doubts": ["A cell changed its shape by 4%, which a film's surroundings might not allow."]}, "run_times": ["relaxations with the learned potential PET-MAD, and not DFT, 4 runs (212 atoms): 33 to 1,232 s each on 4 vCPUs (AMD EPYC).", "PBEsol relaxation, in VASP, 7 runs (212 atoms): 562 to 8,427 s each on 32 vCPUs (AMD EPYC, Intel Xeon).", "r²SCAN single point with optical matrix elements, in VASP, 6 runs (212 atoms): 1,702 to 3,906 s each on 32 vCPUs (AMD EPYC).", "PBEsol single point with optical matrix elements, in VASP, 6 runs (212 atoms): 1,143 to 2,785 s each on 32 vCPUs (AMD EPYC, Intel Xeon).", "LDA single point with optical matrix elements, in VASP, 6 runs (212 atoms): 776 to 2,356 s each on 32 vCPUs (AMD EPYC, Intel Xeon)."]}